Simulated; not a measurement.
{"formula": "Pt2GaBi", "space_group": "P2_1/m", "property": "relaxed structure and formation energy", "method": {"name": "r²SCAN", "program": "dft", "known_error": "On compounds other than oxides and halides in our tests, it missed measured formation enthalpies by 0.06 eV per atom and volumes by 1.6% on average. Its competing phases and elements may have used any of our builds. Put on one zero, their energies agreed within 0.13 meV per atom in nine of ten, but about one magnetic run in fifty ended in another state."}, "notes": ["A learned potential took the relaxation's first steps, and DFT finished it. No distortion of lower symmetry was looked for, except any that an order of spins or orbitals brings, so the crystal may be unstable against one.", "The values with spin–orbit coupling rest on a further run, with no atom moved. All the others leave it out. In our tests on four compounds of Pb, formation energies lay 0.12 eV per atom below measured enthalpies on average without the coupling, and 0.03 below with it.", "The hull is built from a list of measured and predicted phases of these elements, in the same method. Most of those were relaxed by a learned potential and then loosely by DFT, which in a few left the potential's cell as it was.", "In our tests the cohesive energies of 22 transition metals missed by 0.4 eV per atom on average, and a compound carries its elements' errors in proportion.", "Without spin–orbit coupling, which lowers free atoms of Tl, Pb, Bi and Po, the cohesive energy is too high.", "The states at the Fermi level are averaged over about 0.1 eV.", "The formation energy is relative to fcc Pt, α-Ga and rhombohedral Bi.", "Our list of phases has no other structure of this formula, so none was compared."], "structure": {"cell": {"a": 4.124, "b": 5.561, "c": 6.836, "beta": 96.61}, "sites": [["Pt", "4f", 0.2061, 0.0039, 0.2028], ["Ga", "2e", 0.6799, 0.25, 0.0916], ["Bi", "2e", 0.2599, 0.25, 0.587]], "relaxed_in": "r²SCAN", "before_relaxation": {"source": "a calculated one from the Alexandria database", "space_group": "P2_1/m", "cell": {"a": 4.162, "b": 5.605, "c": 6.902, "beta": 96.85}, "sites": [["Pt", "4f", 0.201, 0.0032, 0.2017], ["Ga", "2e", 0.6732, 0.25, 0.0917], ["Bi", "2e", 0.2613, 0.25, 0.5841]]}}, "values": {"formation_energy_eV_per_atom": -0.468, "energy_above_hull_meV_per_atom": 30, "cohesive_energy_eV_per_atom": 4.59, "band_gap_eV": 0.0, "states_at_fermi_level_per_eV_per_atom": 0.42, "unenhanced_sommerfeld_coefficient_mJ_per_K2_per_mol_of_atoms": 1.0, "density_g_per_cm3": 14.26, "volume_Å3_per_atom": 19.47, "magnetic_order": "none", "formation_energy_with_spin_orbit_eV_per_atom": -0.391, "band_gap_with_spin_orbit_eV": 0.0, "states_at_fermi_level_with_spin_orbit_per_eV_per_atom": 0.41, "dimensions_of_bonding": 3, "is_polar": false, "nearest_neighbours_Å": {"Pt–Ga": 2.55, "Pt–Bi": 2.86}, "neighbours": {"Pt": "3 Ga (1 at 2.55, 1 at 2.57 and 1 at 2.60 Å), 3 Pt (1 at 2.74, 1 at 2.82 and 1 at 3.08 Å) and 3 Bi (1 at 2.86, 1 at 2.90 and 1 at 2.95 Å)", "Ga": "6 Pt (2 at 2.55, 2 at 2.57 and 2 at 2.60 Å)", "Bi": "6 Pt (2 at 2.86, 2 at 2.90 and 2 at 2.95 Å)"}, "shortest_distances_of_other_pairs_Å": {"Ga–Ga": 3.33, "Ga–Bi": 3.53, "Bi–Bi": 3.63}, "lowest_mixture_of_other_formulas": [{"formula": "Pt3Ga2", "space_group": "P6_3/mmc", "share_of_atoms": 0.625, "formation_energy_eV_per_atom": -0.632, "structure_is_by_analogy": true}, {"formula": "PtBi2", "space_group": "Pbca", "share_of_atoms": 0.375, "formation_energy_eV_per_atom": -0.276, "structure_is_from": "the Materials Project"}], "energy_above_that_mixture_meV_per_atom": 30}, "notes_on_the_results": {"notes": ["No lower state came from starting with parallel spins."]}, "run_times": {"relaxation_and_ground_state": ["The learned potential PET-MAD, first guess at the structure, which DFT may not use (8 atoms): 13 s on 4 vCPUs (AMD EPYC).", "r²SCAN single point, 4 runs (8 atoms): from 13 s (224 k-points, light settings) to 23 s (224 k-points, spin-polarised, light settings) on 4 vCPUs (AMD EPYC), summing to 72 s.", "r²SCAN single point (8 atoms, 576 k-points): 12 s on 16 vCPUs (AMD EPYC).", "r²SCAN relaxation, 2 runs (8 atoms): 13 s (270 k-points, 6 steps) and 16 s (576 k-points, 5 steps) on 16 vCPUs (AMD EPYC).", "r²SCAN single point with band energies (8 atoms, 300 k-points, bands at 407 k-points): 13 s on 16 vCPUs (AMD EPYC).", "r²SCAN single point with density of states (8 atoms, 126 k-points, 1,008-point k-mesh for the density of states): 11 s on 16 vCPUs (AMD EPYC).", "r²SCAN+SOC single point with density of states (8 atoms, 126 k-points, 1,008-point k-mesh for the density of states): 34 s on 16 vCPUs (AMD EPYC).", "Together these used 32 vCPU-minutes."]}}